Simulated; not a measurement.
{"formula": "Y5GaBi2", "space_group": "Pnma", "property": "electric field gradients and quadrupole couplings", "method": {"name": "r²SCAN+rVV10", "program": "dft", "known_error": "In our tests on 74 crystals, none a known magnet or with a U, 83 quadrupole couplings lay typically 10% from the measured ones, but small ones can be far off, and in four salts with nearly degenerate d orbitals Fe's Mössbauer splittings were mostly 1.6 to 3 times too large."}, "notes": ["The gradients are for atoms at rest. Vzz is the tensor's principal value of largest size. A coupling is the size of eQVzz/h, for the isotope's tabulated quadrupole moment Q (Stone, IAEA, INDC(NDS)-0833, 2021, and for Bi arXiv:2503.19488). A site's number counts its element's sites in the structure's order. The gradients are calculated with harder PAW data than usual, which can change the gradients at elements other than Bi by about a tenth.", "Spin–orbit coupling is left out, which can move the gradients at and beside Bi. In our tests it moved some heavy elements' by next to nothing, and Bi's in Bi₂Se₃ by over half.", "The gradients are those of the magnetic state, whose order, uneven filling of the orbitals or slight distortion can give a site a gradient or an asymmetry that the structure's symmetry forbids. Where it makes a site's atoms differ, the largest is given. An NQR line leaves out the hyperfine field of that order, which would split it."], "caution": "Some of these results are doubtful; see the notes after them.", "structure": {"cell": {"a": 12.06, "b": 9.227, "c": 8.114}, "sites": [["Y", "4c", 0.0002, 0.25, 0.0372], ["Y", "4c", 0.2153, 0.25, 0.3315], ["Y", "4c", 0.2982, 0.25, 0.8596], ["Y", "8d", 0.0658, 0.0508, 0.6802], ["Ga", "4c", 0.479, 0.25, 0.094], ["Bi", "8d", 0.1732, 0.5082, 0.0658]], "relaxed_in": "r²SCAN+rVV10", "starting_structure": "a guess, made by putting other elements into another crystal's structure, and relaxing or resizing it with learned potentials"}, "values": {"sites": {"Y1": {"Vzz_1e21_V_per_m2": -6.79, "asymmetry": 0.46}, "Y2": {"Vzz_1e21_V_per_m2": -4.58, "asymmetry": 0.45}, "Y3": {"Vzz_1e21_V_per_m2": -6.72, "asymmetry": 0.31}, "Y4": {"Vzz_1e21_V_per_m2": -7.62, "asymmetry": 0.61}, "Ga": {"Vzz_1e21_V_per_m2": 3.56, "asymmetry": 0.08, "isotope": "69Ga", "quadrupole_coupling_size_MHz": 14.7, "highest_NQR_line_MHz": 7.36}, "Bi": {"Vzz_1e21_V_per_m2": 11.6, "asymmetry": 0.66, "Vzz_axis": "at 76° to its shortest bond (to Y)", "isotope": "209Bi", "quadrupole_coupling_size_MHz": 118, "highest_NQR_line_MHz": 19.0}}}, "ground_state": {"method": "r²SCAN+rVV10", "program": "dft", "energy_above_hull_meV_per_atom": 0, "magnetic_order": "ferromagnetic", "kind_of_order_is_decided_in_this_method": false}, "notes_on_the_results": {"notes": ["By Löwdin's projections, Bi's p orbital along the axis of Vzz holds 1.28 electrons, and the two across it 1.30 each on average. These counts move charge from anions to cations, so they compare only between sites with like neighbours, and to about 0.03 electron. In our tests an imbalance of under 0.2 electron followed the gradient poorly.", "At Y1, Y2, Y3, Y4 and Ga, a coarser mesh of k-points may change the gradient by up to a quarter, or by 0.04 × 10²¹ V/m² where it is small.", "The remaining notes are on the crystal's structure and ground state.", "DFT often gives a metal weak moments that the real one lacks, so this one's may not be real."]}, "run_times": {"this_property": ["r²SCAN+rVV10 single point with electric field gradients (32 atoms, 120 k-points, spin-polarised, 800 eV cutoff): 9.8 min on 32 vCPUs (Intel Xeon).", "r²SCAN+rVV10 single point with electric field gradients (32 atoms, 72 k-points, spin-polarised, 800 eV cutoff): 21 min on 16 vCPUs (Intel Xeon).", "r²SCAN+rVV10 single point (32 atoms, 96 k-points, spin-polarised): 3.3 min on 16 vCPUs (Intel Xeon).", "Together these used 12 vCPU-hours."]}}